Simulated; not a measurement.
{"material": "amorphous Hf₉₅La₅ oxide", "family": "amorphous high-κ oxides", "design": {"base": "Hf", "second": "La", "second_percent": 5, "third": null, "third_percent": 0, "fourth": null, "fourth_percent": 0, "nitrogen": 0}, "nominal_atomic_percent": {"Hf": 31.93, "La": 1.68, "O": 66.39}, "method": "One cell of this glass, which learned potentials quenched from the melt and DFT then relaxed. One cell's values scatter about the glass's. Springs kept the hot anions from pairing. So fast a quench leaves more disorder than a real glass has, and the composition may really crystallise or unmix. VASP then calculated the cells in r²SCAN+rVV10 at one k-point, without spin. A cell counts as relaxed if no force is over 0.15 eV/Å. A learned potential proposes how the ions follow a strain or a field, and directions in which it slides are pinned. That can leave one cell's modulus a fifth too high. The moduli are Voigt's averages, an upper bound. Neighbours are counted within 1.32 times the cation's usual distance to its three nearest anions, and their means are over the cations. The mean bond length averages each kind of bond's median. The formation energy is from the elements' crystals and molecules, whose runs had their own cutoff and k-meshes, with no correction. The electrons' responses are plain r²SCAN's. The spectrum is of independent electrons on a finer mesh, with the empty bands raised by HSE06's shift. Tauc's line is fitted where α is 30,000 to 200,000 per cm, and no gap is given where it ends well below the cells' lowest transitions. The index is at 633 nm, from ε∞ in a finite field, with that spectrum's dispersion.", "check_against_measurements": {"summary": "Against measurements on dense films and bulk glasses of oxides and oxynitrides, this method's mean error, and its root-mean-square error in a change, were: density 1% low and 5% (45 cases); Young's modulus 18% low and 21% (29 cases); index 1% high and 3% (34 cases); dielectric constant κ 3% low and 37% (76 cases); Tauc gap 13% low and 23% (31 cases, and 1 with no value). Over amorphous materials of all sorts, they were 1% high and 2% for 50 bond lengths, and 1% high and 13% for 53 coordination numbers. No formation energy or thermal conductivity was compared.", "properties": {"density": {"bar": "met", "least_change_taken_as_resolved": "12%"}, "Young's modulus": {"bar": "missed, with an error in a change of 21% (23% among films), against a bar of 11% and 64% for predicting no change", "least_change_taken_as_resolved": "26%"}, "refractive index": {"bar": "missed, with an error in a change of 4.1% among films, against a bar of 3.5% and 19% for predicting no change", "least_change_taken_as_resolved": "7%"}, "dielectric constant κ": {"bar": "missed, with an error in a change of 37% (45% among films), against a bar of 15% and 90% for predicting no change", "least_change_taken_as_resolved": "57%"}, "Tauc gap": {"bar": "missed, with an error in a change of 23%, against a bar of 9% and 39% for predicting no change", "least_change_taken_as_resolved": "26%"}, "mean bond length": {"bar": "missed, with an error in a change of 2.7% among films, against a bar of 2% and 22% for predicting no change", "least_change_taken_as_resolved": "4%"}, "mean coordination number": {"bar": "missed, with an error in a change of 13% (15% among films), against a bar of 10% and 69% for predicting no change", "least_change_taken_as_resolved": "17%"}}}, "atoms_in_the_cell": {"Hf": 32, "La": 2, "O": 67}, "density_g_per_cm3": 9.077, "youngs_modulus_gpa": 140.295, "mean_coordination": 6.294, "mean_bond_length_angstrom": 2.131, "formation_energy_ev_per_atom": -3.746, "static_dielectric_constant": 17.721, "refractive_index": 2.069, "tauc_gap_ev": 5.594, "bulk_modulus_gpa": 110.699, "shear_modulus_gpa": 54.43, "electronic_dielectric_constant": 4.161, "hse06_gap_between_levels_at_gamma_ev": 5.38, "failures": [], "structure_from_the_learned_potential": {"cubic_cell_side_angstrom": 10.922, "positions_angstrom": {"Hf": [[1.183, 0.035, 1.668], [5.587, 0.703, 7.738], [6.826, 3.979, 0.618], [9.129, 3.939, 5.207], [3.342, 1.522, 4.446], [7.322, 0.329, 0.952], [7.366, 7.401, 4.108], [1.097, 4.087, 4.156], [2.518, 4.651, 0.515], [0.438, 1.369, 6.399], [5.682, 5.87, 9.323], [9.83, 5.734, 1.705], [3.072, 9.34, 5.664], [9.795, 1.109, 3.48], [9.087, 9.702, 6.307], [0.436, 7.989, 0.006], [3.878, 9.389, 9.887], [2.005, 7.468, 3.141], [6.174, 5.277, 5.84], [9.328, 7.176, 8.505], [4.324, 4.622, 3.246], [6.786, 7.912, 1.03], [8.248, 3.266, 8.255], [6.233, 8.654, 7.621], [2.602, 6.49, 8.671], [0.796, 6.891, 6.087], [4.373, 1.838, 1.407], [0.281, 4.334, 8.096], [10.4, 2.761, 0.435], [2.463, 1.351, 9.529], [4.296, 9.574, 2.522], [3.678, 3.434, 7.005]], "La": [[6.627, 0.829, 4.434], [9.75, 10.702, 9.56]], "O": [[4.625, 7.628, 8.762], [2.368, 9.115, 1.87], [0.171, 10.537, 3.231], [6.891, 4.139, 9.591], [6.224, 2.042, 0.459], [7.286, 1.525, 8.381], [9.937, 7.801, 6.542], [3.091, 5.897, 2.123], [1.408, 4.997, 9.812], [4.175, 2.092, 8.524], [8.268, 2.6, 4.007], [2.36, 4.849, 7.439], [4.963, 2.383, 3.385], [8.144, 0.236, 2.706], [0.101, 4.864, 5.993], [8.751, 4.037, 1.129], [8.887, 1.367, 0.295], [8.234, 6.941, 2.277], [5.662, 10.138, 9.154], [0.532, 4.396, 1.196], [7.75, 9.449, 0.216], [9.231, 5.175, 8.054], [4.465, 4.289, 5.281], [6.406, 6.029, 0.361], [9.989, 3.192, 9.444], [6.935, 10.464, 6.51], [10.536, 8.614, 9.243], [5.867, 5.774, 3.789], [6.158, 8.509, 2.834], [8.273, 9.085, 8.078], [5.58, 0.183, 2.041], [5.126, 4.94, 7.61], [4.538, 9.715, 6.953], [9.515, 0.509, 5.365], [4.77, 1.698, 6.055], [2.046, 0.218, 5.592], [1.903, 5.902, 4.5], [2.234, 2.838, 5.605], [2.573, 10.469, 8.802], [4.373, 10.599, 4.39], [3.832, 5.478, 10.066], [3.637, 0.251, 0.088], [10.873, 9.766, 0.588], [7.194, 7.011, 8.684], [0.172, 1.854, 2.097], [2.93, 2.739, 0.19], [0.414, 7.097, 1.907], [4.903, 3.992, 1.409], [8.109, 5.715, 5.046], [4.904, 8.662, 0.65], [6.242, 7.352, 6.018], [1.381, 2.349, 8.025], [0.727, 1.196, 10.623], [9.834, 2.823, 6.955], [10.2, 4.831, 3.529], [3.709, 8.232, 3.999], [9.77, 6.643, 10.705], [7.366, 3.722, 6.442], [2.963, 0.712, 2.553], [10.853, 2.497, 4.667], [2.5, 7.696, 6.93], [8.309, 8.988, 4.642], [2.634, 3.355, 3.085], [0.522, 6.473, 8.123], [10.605, 10.771, 7.444], [2.294, 7.915, 10.134], [1.219, 8.399, 4.774]]}}, "structure_relaxed_by_dft": {"cubic_cell_side_angstrom": 10.891, "positions_angstrom": {"Hf": [[1.204, 0.054, 1.628], [5.566, 0.704, 7.743], [6.797, 3.973, 0.626], [9.1, 3.931, 5.196], [3.348, 1.513, 4.44], [7.292, 0.326, 0.959], [7.333, 7.389, 4.118], [1.073, 4.062, 4.079], [2.532, 4.639, 0.529], [0.426, 1.369, 6.36], [5.67, 5.839, 9.296], [9.79, 5.731, 1.7], [3.062, 9.313, 5.653], [9.778, 1.083, 3.449], [9.082, 9.667, 6.297], [0.431, 7.964, 10.887], [3.856, 9.352, 9.875], [1.989, 7.462, 3.125], [6.14, 5.255, 5.829], [9.307, 7.146, 8.471], [4.3, 4.63, 3.249], [6.776, 7.885, 1.038], [8.228, 3.243, 8.235], [6.216, 8.629, 7.599], [2.608, 6.472, 8.636], [0.814, 6.841, 6.066], [4.353, 1.85, 1.414], [0.289, 4.315, 8.071], [10.372, 2.772, 0.438], [2.464, 1.35, 9.496], [4.29, 9.544, 2.513], [3.633, 3.415, 6.986]], "La": [[6.613, 0.807, 4.436], [9.698, 10.669, 9.54]], "O": [[4.616, 7.602, 8.74], [2.37, 9.09, 1.84], [0.191, 10.492, 3.193], [6.869, 4.112, 9.565], [6.206, 2.041, 0.472], [7.29, 1.491, 8.402], [9.919, 7.767, 6.514], [3.08, 5.915, 2.111], [1.398, 4.966, 9.788], [4.178, 2.098, 8.523], [8.242, 2.583, 3.992], [2.337, 4.867, 7.381], [4.951, 2.391, 3.384], [8.116, 0.213, 2.707], [0.098, 4.835, 5.961], [8.728, 4.035, 1.11], [8.87, 1.371, 0.335], [8.203, 6.922, 2.287], [5.637, 10.107, 9.144], [0.546, 4.4, 1.233], [7.732, 9.42, 0.21], [9.209, 5.145, 8.027], [4.424, 4.279, 5.269], [6.386, 6.01, 0.36], [9.971, 3.148, 9.408], [6.929, 10.454, 6.518], [10.513, 8.586, 9.204], [5.857, 5.755, 3.775], [6.133, 8.487, 2.841], [8.255, 9.046, 8.058], [5.561, 0.191, 2.043], [5.087, 4.903, 7.593], [4.536, 9.701, 6.936], [9.533, 0.494, 5.34], [4.742, 1.7, 6.057], [2.038, 0.219, 5.578], [1.892, 5.871, 4.46], [2.209, 2.839, 5.545], [2.577, 10.437, 8.758], [4.362, 10.559, 4.388], [3.823, 5.464, 10.042], [3.596, 0.241, 0.104], [10.853, 9.747, 0.57], [7.171, 6.974, 8.633], [0.191, 1.865, 2.093], [2.923, 2.729, 0.178], [0.391, 7.099, 1.903], [4.866, 3.995, 1.4], [8.07, 5.703, 5.055], [4.901, 8.635, 0.653], [6.194, 7.336, 5.996], [1.428, 2.372, 7.976], [0.728, 1.203, 10.586], [9.809, 2.801, 6.929], [10.129, 4.835, 3.521], [3.69, 8.207, 3.988], [9.722, 6.619, 10.661], [7.336, 3.7, 6.441], [2.965, 0.703, 2.558], [10.805, 2.492, 4.634], [2.518, 7.664, 6.902], [8.271, 8.989, 4.634], [2.631, 3.352, 3.015], [0.522, 6.454, 8.101], [10.583, 10.749, 7.436], [2.287, 7.889, 10.098], [1.208, 8.371, 4.771]]}}, "run_times": ["melt and quench on the learned potential PET-MAD-S 1.6 (with VASP's single points, to correct its pressure), 5 runs (101 atoms): 5,408 to 8,003 s each on 4 vCPUs (AMD EPYC, Intel Xeon).", "r²SCAN+rVV10 relaxation in VASP, 6 runs (99 to 101 atoms): 269 to 3,070 s each on 16 vCPUs (AMD EPYC, Intel Xeon).", "r²SCAN response to a field in VASP, 4 runs (101 atoms): 1,286 to 3,532 s each on 16 vCPUs (AMD EPYC, Intel Xeon).", "r²SCAN+rVV10 force constants in VASP, 4 runs (101 atoms): 771 to 1,307 s each on 16 vCPUs (AMD EPYC, Intel Xeon).", "r²SCAN+rVV10 elastic constants in VASP, with no result: 1,615 s on 16 vCPUs (AMD EPYC).", "HSE06 levels in VASP, 4 runs (101 atoms): 266 to 381 s each on 16 vCPUs (AMD EPYC, Intel Xeon).", "r²SCAN optical spectrum in VASP, 4 runs (101 atoms): 659 to 1,231 s each on 16 vCPUs (AMD EPYC, Intel Xeon).", "r²SCAN+rVV10 elastic constants in VASP, 5 runs (99 to 101 atoms): 896 to 2,340 s each on 16 vCPUs (AMD EPYC, Intel Xeon).", "melt and quench on the learned potential PET-MAD-S 1.6 (99 atoms): 3,084 s on 4 vCPUs (Intel Xeon)."]}